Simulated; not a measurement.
{"formula": "C14H10CdO6", "space_group": "P2/c", "property": "spin–orbit splittings at the band edges", "method": {"name": "r²SCAN with spin–orbit coupling", "program": "dft", "known_error": "In our tests on 11 semiconductors with no atom heavier than tellurium, r²SCAN's split-off energies were typically 5% under the measured ones (in Carrier and Wei, arXiv:cond-mat/0403409), while its gaps are usually too narrow, and its spin splittings have had only one test against measurement (Sakano et al., arXiv:1205.3005)."}, "notes": ["The bands, and so the gap, were made self-consistent with spin–orbit coupling, with no atom moved.", "The crystal has an inversion, which with time reversal keeps every level twofold, so no band's spins are split.", "Coordinates of k are in the reciprocal axes of the conventional cell.", "The remaining notes are on the crystal's structure and ground state.", "The gap in r²SCAN+rVV10 is typically 20 to 30% too narrow, by our tests."], "values": {"r²SCAN_gap_without_the_coupling_eV": 3.21, "r²SCAN_gap_with_the_coupling_eV": 3.21, "valence_top_at": "near k = (0.5, 0.04, 0)", "conduction_bottom_at": "Γ", "valence_spin_splitting_meV": 0, "valence_spin_splitting_coefficient_α_eV_Å": 0, "conduction_spin_splitting_meV": 0, "conduction_spin_splitting_coefficient_α_eV_Å": 0}, "structure": {"cell": {"a": 14.211, "b": 6.393, "c": 6.914, "beta": 101.05}, "sites": [["Cd", "2e", 0, 0.1537, 0.25], ["H", "4g", 0.0357, 0.4019, 0.849], ["H", "4g", 0.1782, 0.4655, 0.124], ["H", "4g", 0.3254, 0.0715, 0.4598], ["H", "4g", 0.334, 0.3607, 0.7476], ["H", "4g", 0.4815, 0.1055, 0.0814], ["C", "4g", 0.15, 0.0743, 0.9695], ["C", "4g", 0.242, 0.1837, 0.0377], ["C", "4g", 0.2446, 0.3858, 0.1152], ["C", "4g", 0.3279, 0.0834, 0.0246], ["C", "4g", 0.3313, 0.4835, 0.1855], ["C", "4g", 0.4148, 0.1811, 0.0925], ["C", "4g", 0.4164, 0.3787, 0.1783], ["O", "2e", 0, 0.5031, 0.25], ["O", "2f", 0.5, 0.4848, 0.25], ["O", "4g", 0.0707, 0.171, 0.966], ["O", "4g", 0.1511, 0.1127, 0.4121]], "relaxed_in": "r²SCAN+rVV10", "starting_structure": "a measured one from the Crystallography Open Database"}, "ground_state": {"method": "r²SCAN+rVV10", "program": "dft", "energy_above_hull_meV_per_atom": 184, "magnetic_order": "none"}, "notes_on_the_results": {"notes": ["Without the coupling, neither edge is a threefold level that lies clear of the other bands, so no split-off energy is given.", "The remaining notes are on the crystal's structure and ground state.", "Its volume ends 7% smaller than in the measured structure from which it began. The calculation leaves out thermal and zero-point expansion."]}, "run_times": {"this_property": ["r²SCAN single point, 2 runs (62 atoms): 12 s (18 k-points) and 13 s (72 k-points) on 16 vCPUs (AMD EPYC).", "r²SCAN single point with band energies, 2 runs (62 atoms, 18 k-points): 6 s (bands at 10 k-points) and 23 s (bands at 58 k-points) on 16 vCPUs (AMD EPYC).", "r²SCAN+SOC single point with band energies (62 atoms, 18 k-points, with a search for the band edges over many further k-points): 31 s on 16 vCPUs (AMD EPYC).", "Together these used 23 vCPU-minutes."]}}